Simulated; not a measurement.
{"formula": "Cs(NH3)NH2", "space_group": "Pnma", "property": "electronic permittivity and Born charges", "method": {"name": "HSE06 perturbation theory, with the ions held, on the structure from r²SCAN", "program": "dft", "known_error": "In our tests of HSE06 on 19 crystals without moments, the electronic permittivity was typically 2% from the measured one, and at worst 35% too low, but no tested crystal was molecular or hydrogen-bonded."}, "notes": ["The indices and the reflectance, at normal incidence, hold well below the gap and above the vibrations, and the polarisability is by Clausius and Mossotti's relation. A single permittivity is a mean over directions, and the single index and the reflectance follow from the mean electronic permittivity. The principal indices are listed lowest first, and the birefringence is their spread.", "Tensors have x along a and y in the plane of a and b, and a Born tensor is that of the atom at its site's listed position, with a row for each direction of the field. An element's sites are numbered in the structure's order.", "The structure's stability wasn't tested in HSE06.", "The remaining notes are on the crystal's structure and ground state.", "The gap in r²SCAN is typically 20 to 30% too narrow, by our tests."], "caution": "The crystal's structure or ground state is in some doubt; see the notes after the results.", "values": {"electronic_permittivity": 2.58, "refractive_index": 1.61, "principal_refractive_indices": [1.566, 1.584, 1.664], "birefringence": 0.098, "reflectance_below_the_gap": 0.054, "electronic_polarisability_Å3_per_formula_unit": 7.98, "electronic_permittivity_tensor": [[2.45, 0, 0], [0, 2.77, 0], [0, 0, 2.51]], "born_charges_e": [{"site": "Cs", "mean": 1.29, "tensor": [[1.33, 0, -0.05], [0, 1.15, 0], [0.01, 0, 1.4]]}, {"site": "N1", "mean": -1.32, "tensor": [[-1.01, 0, 0.12], [0, -1.89, 0], [0.09, 0, -1.08]]}, {"site": "N2", "mean": -1.09, "tensor": [[-0.65, 0, 0.05], [0, -1.56, 0], [0.05, 0, -1.06]]}, {"site": "H1", "mean": 0.04, "tensor": [[0.18, 0, 0.01], [0, 0.29, 0], [-0.04, 0, -0.35]]}, {"site": "H2", "mean": 0.22, "tensor": [[0.08, 0, 0.09], [0, 0.23, 0], [-0.03, 0, 0.34]]}, {"site": "H3", "mean": 0.04, "tensor": [[-0.34, 0, -0.01], [0, 0.26, 0], [0.05, 0, 0.2]]}, {"site": "H4", "mean": 0.41, "tensor": [[0.2, 0.02, 0.07], [0.06, 0.76, -0.21], [0.02, -0.24, 0.28]]}]}, "structure": {"cell": {"a": 7.015, "b": 5.636, "c": 9.813}, "sites": [["Cs", "4c", 0.2047, 0.25, 0.0541], ["N", "4c", 0.1217, 0.25, 0.3695], ["N", "4c", 0.387, 0.25, 0.7231], ["H", "4c", 0.1164, 0.25, 0.4738], ["H", "4c", 0.2426, 0.25, 0.7121], ["H", "4c", 0.2658, 0.25, 0.3522], ["H", "8d", 0.0882, 0.6009, 0.282]], "relaxed_in": "r²SCAN", "starting_structure": "a calculated one from the Materials Project"}, "ground_state": {"method": "r²SCAN", "program": "dft", "energy_above_hull_meV_per_atom": 15, "magnetic_order": "none"}, "notes_on_the_results": {"notes": ["The remaining notes are on the crystal's structure and ground state.", "The crystal lies 15 meV per atom above another structure of this formula, one from the Materials Project in space group Pnma too but with its atoms arranged differently."]}, "run_times": {"this_property": ["HSE06 single point (32 atoms, 12 k-points): 7 s on 16 vCPUs (AMD EPYC).", "HSE06 DFPT permittivity and Born charges with their ground state (32 atoms, 12 k-points): 7.4 min on 16 vCPUs (Intel Xeon).", "Together these used 2.0 vCPU-hours."]}}